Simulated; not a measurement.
{"formula": "La2Bi2Ti3O12", "space_group": "Fmm2", "property": "Seebeck coefficient against doping and temperature", "of": {"carriers": "electrons"}, "method": {"name": "Boltzmann equation at a constant relaxation time, on r²SCAN's bands with spin–orbit coupling", "program": "The DFT code and BoltzTraP2 26.3.1", "known_error": "In our only tests with gaps over 1 eV in r²SCAN, on three oxides and TiCoSb, whose gaps reach 2.2 eV, it fell short of all 14 measured coefficients, typically by a third. Our checks add no k-points between the lines that a note describes, so a value can occasionally be off by several times what they show, above all where many bands cross near an edge, as in a supercell."}, "notes": ["Each mass is that of one parabolic band with as many electrons and the same conductivity or Seebeck coefficient.", "While one sign of carrier conducts, the coefficient depends on how the relaxation time changes with energy, and not on its length. The second set of values has scattering in proportion to the density of states, which in doped crystals missed measurements by more, nearly always falling short, and sometimes had the wrong sign.", "Doping only moves the Fermi level in the static crystal's bands, which is crude at 10²¹ per cm³. Phonon drag and polarons are left out, and whether the crystal can be so doped or so heated isn't calculated."], "caution": "Some of these results are doubtful; see the notes after them.", "values": {"net_doping_per_cm3": [1e+18, 1e+19, 1e+20, 1e+21], "seebeck_coefficient_microvolt_per_K": {"300 K": [-459, -261, -76, -33], "600 K": [-524, -326, -136, -63], "900 K": [-576, -379, -192, -87]}, "seebeck_coefficient_with_scattering_by_density_of_states_microvolt_per_K": {"300 K": [-456, -257, -71, -12], "600 K": [-509, -310, -111, -11], "900 K": [-537, -339, -139, -12]}, "seebeck_coefficient_by_axis_microvolt_per_K": {"a": {"300 K": [-459, -261, -76, -33], "600 K": [-524, -326, -136, -63], "900 K": [-576, -379, -192, -87]}, "b": {"300 K": [null, null, null, -190], "600 K": [null, null, null, -179], "900 K": [null, null, -581, -238]}, "c": {"300 K": [-460, -261, -76, -33], "600 K": [-524, -326, -136, -63], "900 K": [-576, -379, -192, -87]}}, "conductivity_over_relaxation_time_1e18_per_ohm_m_s": {"300 K": [0.042, 0.42, 4.0, 30], "600 K": [0.04, 0.4, 3.9, 29], "900 K": [0.038, 0.38, 3.6, 28]}, "conductivity_over_relaxation_time_by_axis_1e18_per_ohm_m_s": {"a": {"300 K": [0.063, 0.63, 6.0, 44], "600 K": [0.06, 0.6, 5.8, 44], "900 K": [0.057, 0.57, 5.4, 42]}, "b": {"300 K": [null, null, null, 0.0054], "600 K": [null, null, null, 0.0072], "900 K": [null, null, 0.00013, 0.0088]}, "c": {"300 K": [0.064, 0.63, 6.1, 45], "600 K": [0.061, 0.61, 5.8, 44], "900 K": [0.057, 0.57, 5.5, 42]}}, "fermi_level_above_the_conduction_band_bottom_eV": {"300 K": [-0.09, -0.02, 0.09, 0.42], "600 K": [-0.21, -0.09, 0.07, 0.42], "900 K": [-0.35, -0.17, 0.04, 0.4]}, "conductivity_mass_in_electron_masses": {"300 K": [0.67, 0.67, 0.7, 0.95], "600 K": [0.7, 0.7, 0.73, 0.97], "900 K": [0.74, 0.74, 0.77, 1.0]}, "seebeck_mass_in_electron_masses": {"300 K": [0.77, 0.74, 0.57, 1.1], "600 K": [0.63, 0.62, 0.57, 1.1], "900 K": [0.63, 0.63, 0.64, 1.0]}, "highest_power_factor_over_relaxation_time_1e10_W_per_m_K2_s": {"300 K": 3.7, "600 K": 12, "900 K": 22}, "doping_at_that_power_factor_per_cm3": {"300 K": 6e+20, "600 K": 8e+20, "900 K": 9e+20}, "seebeck_coefficient_at_that_power_factor_microvolt_per_K": {"300 K": -43, "600 K": -69, "900 K": -93}, "with_a_coefficient_of_at_least_100_microvolt_per_K": {"highest_power_factor_over_relaxation_time_1e10_W_per_m_K2_s": {"300 K": 3.5, "600 K": 7.3, "900 K": 21}, "doping_at_that_power_factor_per_cm3": {"300 K": 3e+19, "600 K": 7e+19, "900 K": 7e+20}, "seebeck_coefficient_at_that_power_factor_microvolt_per_K": {"300 K": -170, "600 K": -159, "900 K": -100}}, "gap_of_these_bands_eV": 2.55}, "structure": {"cell": {"a": 5.429, "b": 33.075, "c": 5.439}, "sites": [["La", "8c", 0, 0.0651, 0], ["Bi", "8c", 0, 0.2115, 0.0832], ["Ti", "4a", 0, 0, 0.4989], ["Ti", "8c", 0, 0.1274, 0.5019], ["O", "8b", 0.25, 0.25, 0.2968], ["O", "8c", 0, 0.0583, 0.4973], ["O", "8c", 0, 0.181, 0.4877], ["O", "8d", 0.2509, 0, 0.7464], ["O", "16e", 0.2497, 0.115, 0.2479]], "relaxed_in": "r²SCAN", "starting_structure": "a calculated one from the Alexandria database"}, "ground_state": {"method": "r²SCAN", "program": "dft", "energy_above_hull_meV_per_atom": 0, "magnetic_order": "none"}, "notes_on_the_results": {"notes": ["The bands have a gap of 2.55 eV, against a gap of 2.54 eV without spin–orbit coupling. r²SCAN puts empty f bands too low and filled ones too high, so these results would be unreliable if the narrow f bands of La lay near a band edge, which this calculation doesn't tell.", "The sums count the calculated bands' states within 1.2 eV of the band edges, with BoltzTraP2's limit on the Fermi function's argument (fd._FD_XMAX) set to 60. For the second set, our script finds the mean squared velocity at each energy in bins of 0.005 meV, on up to eight randomly shifted k-meshes.", "BoltzTraP2 interpolated the bands from 788 k-points that symmetry leaves distinct, and misses further points near the edges by about 1 meV. The crystal's lattice planes lie up to 16.5 Å apart, so each k-point near a band edge was put on a line of 16 across the zone, at right angles to those planes. As a check, the sums were repeated with lines of half as many, and with a Fourier series that is smoother from one line to the next, each time with other random shifts. That changes the given tables of Seebeck coefficients and conductivities by 5% or less, with a coefficient's size taken as at least 86 μV/K and at most 500. Any that it changes by over 5%, or doesn't give, is null, as is an axis's coefficient wherever its conductivity is. So is any mass or power factor that rests on one, or itself changes by over 10%, or whose best doping isn't settled.", "The values without an axis are for grains of all orientations side by side. It can conduct under 5% as well along b as it does at best, so the coefficient there is of little use.", "The highest power factor is sought among the dopings of 10¹⁷ to 10²¹ per cm³ that give the coefficient the carriers' own sign, and leave the Fermi level within 0.5 eV of the gap. At 300, 600 and 900 K its coefficient is under 100 μV/K in size, so the carriers' own conduction of heat would leave a poor thermoelectric.", "The remaining notes are on the crystal's structure and ground state.", "Without spin–orbit coupling, a wide gap in r²SCAN of an oxide of Bi is typically within about 10% of the measured edge of absorption."]}, "run_times": {"this_property": ["r²SCAN+SOC single point with band energies, 3 runs (19 atoms, 49 k-points): from 41 s (bands at 49 k-points) to 97 s (bands at 155 k-points) on 16 vCPUs (AMD EPYC), summing to 3.1 min.", "r²SCAN+SOC single point with band energies, 3 runs (19 atoms, 49 k-points): from 2.7 min (bands at 191 k-points) to 7.3 min (bands at 190 k-points) on 16 vCPUs (Intel Xeon), summing to 13 min.", "BoltzTraP2, band interpolation and Boltzmann transport, 3 runs (19 atoms, 38 bands): from 39 s (432 irreducible k-points) to 64 s (788 irreducible k-points) on 4 vCPUs (AMD EPYC), summing to 2.6 min.", "Together these used 4.4 vCPU-hours."]}}